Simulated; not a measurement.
{"formula": "HgCd3Se4", "space_group": "P-43m", "property": "self-trapping of a carrier as a small polaron", "of": {"carrier": "hole"}, "method": {"name": "r²SCAN+rVV10 supercell at one k-point, searched from several distortions in PBEsol, with the carrier's self-interaction avoided by taking its energy from an orbital of the distorted, neutral cell and its forces from a run with a twentieth of it, and corrected for the cell's size", "program": "VASP 6.6.1, with our DFT code for the permittivities, and pydefect 0.10.1 for the correction", "known_error": "In 34 cases in oxides and halides, of which only three were free holes, it agreed with measurement on whether a carrier traps itself."}, "notes": ["A starting distortion around a single atom was calculated for Se, and for no other element.", "The values leave out spin–orbit coupling.", "The remaining notes are on the crystal's structure and ground state.", "Without spin–orbit coupling, a narrow gap in r²SCAN+rVV10 of a compound of Sb, Te, Hg or Tl can be too wide as well as too narrow.", "With spin–orbit coupling a gap in r²SCAN+rVV10 is usually too narrow, so it needn't be nearer the real one than the gap without."], "values": {"trapping_energy_eV": 0.0}, "structure": {"cell": {"a": 6.112}, "sites": [["Hg", "1a", 0, 0, 0], ["Cd", "3c", 0, 0.5, 0.5], ["Se", "4e", 0.2516, 0.2516, 0.2516]], "relaxed_in": "r²SCAN+rVV10", "starting_structure": "a calculated one from the Alexandria database"}, "ground_state": {"method": "r²SCAN+rVV10", "program": "our DFT code", "energy_above_hull_meV_per_atom": 9, "magnetic_order": "none"}, "notes_on_the_results": {"notes": ["The supercell has 48 atoms, and its images lie 10.6 Å apart. In that cell, at one mean-value k-point, away from Γ, VASP relaxed two starting distortions with PBEsol, in which none bound the hole, and then the likeliest that hadn't stayed localised with r²SCAN+rVV10. In r²SCAN+rVV10, at that k-point, the undistorted cell's highest filled orbital is 76% on Se, 14% on Cd and 10% on Hg, counting only what lies within spheres about the atoms.", "No self-trapped hole was found. Held on a single Se (one with 3 Cd and 1 Hg neighbours), it costs 0.45 eV more than a free hole at the valence-band top, and is on the verge of spreading out. So the trapping energy is given as 0. A large polaron, wider than the cell, isn't ruled out."]}, "run_times": {"this_property": ["Our DFT code, r²SCAN single point, 2 runs (8 atoms): 7 s (54 k-points) and 10 s (256 k-points) on 4 vCPUs (AMD EPYC).", "Our DFT code, r²SCAN single point with band energies, 2 runs (8 atoms, 5×5×5 k-mesh): 6 s (bands at 2 k-points) and 14 s (bands at 36 k-points) on 4 vCPUs (AMD EPYC).", "Our DFT code, r²SCAN DFPT Γ-point phonons, permittivity and Born charges with their ground state (8 atoms, 256 k-points, further k-points of its own for the field's response): 2.3 min on 4 vCPUs (AMD EPYC 9R45).", "pydefect, finite-size charge corrections, 2 runs: 2 to 3 s each on 4 vCPUs (Intel Xeon)."]}}